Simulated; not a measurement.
{"formula": "Na2Te", "space_group": "Fm-3m", "property": "Seebeck coefficient against doping and temperature", "of": {"carriers": "electrons"}, "method": {"name": "Boltzmann equation at a constant relaxation time, on r²SCAN's bands with spin–orbit coupling and without rVV10", "program": "The DFT code and BoltzTraP2 26.3.1", "known_error": "In our only tests with gaps over 1 eV in r²SCAN, on three oxides and TiCoSb, whose gaps reach 2.2 eV, it fell short of all 14 measured coefficients, typically by a third."}, "notes": ["BoltzTraP2 interpolated the bands from 62 k-points that symmetry leaves distinct, and misses further points near the edges by about 1 meV.", "Each mass is that of one parabolic band with as many electrons and the same conductivity or Seebeck coefficient.", "While one sign of carrier conducts, the coefficient depends on how the relaxation time changes with energy, and not on its length. The second set of values has scattering in proportion to the density of states, which in doped crystals missed measurements by more, nearly always falling short, and sometimes had the wrong sign.", "Doping only moves the Fermi level in the static crystal's bands, which is crude at 10²¹ per cm³. Phonon drag and polarons are left out, and whether the crystal can be so doped or so heated isn't calculated.", "The remaining notes are on the crystal's structure and ground state.", "The gap in r²SCAN+rVV10 is typically 20 to 30% too narrow, by our tests.", "With spin–orbit coupling a gap in r²SCAN+rVV10 is usually too narrow, so it needn't be nearer the real one than the gap without."], "caution": "Some of these results are doubtful; see the notes after them.", "values": {"net_doping_per_cm3": [1e+18, 1e+19, 1e+20, 1e+21], "seebeck_coefficient_microvolt_per_K": {"300 K": [-311, -134, -36, null], "600 K": [-402, -212, -71, null], "900 K": [-457, -264, -104, null]}, "seebeck_coefficient_with_scattering_by_density_of_states_microvolt_per_K": {"300 K": [-262, -96, -17, null], "600 K": [-350, -164, -36, null], "900 K": [-401, -209, -56, null]}, "conductivity_over_relaxation_time_1e18_per_ohm_m_s": {"300 K": [0.11, 1.1, 9.4, null], "600 K": [0.11, 1.1, 9.3, null], "900 K": [0.1, 1.0, 9.0, null]}, "fermi_level_above_the_conduction_band_bottom_eV": {"300 K": [-0.02, 0.06, 0.29, null], "600 K": [-0.11, 0.03, 0.28, null], "900 K": [-0.22, -0.02, 0.27, null]}, "conductivity_mass_in_electron_masses": {"300 K": [0.25, 0.26, 0.3, null], "600 K": [0.26, 0.27, 0.3, null], "900 K": [0.28, 0.28, 0.31, null]}, "seebeck_mass_in_electron_masses": {"300 K": [0.24, 0.24, 0.26, null], "600 K": [0.24, 0.25, 0.26, null], "900 K": [0.25, 0.25, 0.27, null]}, "highest_power_factor_over_relaxation_time_1e10_W_per_m_K2_s": {"300 K": 2.0, "600 K": 5.5, "900 K": 10}, "doping_at_that_power_factor_per_cm3": {"300 K": 1e+19, "600 K": 3e+19, "900 K": 3e+20}, "seebeck_coefficient_at_that_power_factor_microvolt_per_K": {"300 K": -132, "600 K": -135, "900 K": -71}, "with_a_coefficient_of_at_least_100_microvolt_per_K": {"highest_power_factor_over_relaxation_time_1e10_W_per_m_K2_s": {"900 K": 9.9}, "doping_at_that_power_factor_per_cm3": {"900 K": 6e+19}, "seebeck_coefficient_at_that_power_factor_microvolt_per_K": {"900 K": -132}}, "gap_of_these_bands_eV": 2.48}, "structure": {"cell": {"a": 7.24}, "sites": [["Na", "8c", 0.25, 0.25, 0.25], ["Te", "4a", 0, 0, 0]], "relaxed_in": "r²SCAN+rVV10", "starting_structure": "a measured one from the Crystallography Open Database"}, "ground_state": {"method": "r²SCAN+rVV10", "program": "dft", "energy_above_hull_meV_per_atom": 0, "magnetic_order": "none"}, "notes_on_the_results": {"notes": ["The bands have a gap of 2.48 eV, against a gap of 2.71 eV without spin–orbit coupling.", "Within 0.3 eV of their bottom, the conduction bands have minima at Γ (one valley).", "A null Seebeck coefficient at one doping is where the Fermi level would lie over 0.5 eV beyond the gap, which wasn't calculated.", "The highest power factor is sought among the dopings of 10¹⁷ to 10²¹ per cm³ that give the coefficient the carriers' own sign, and leave the Fermi level within 0.5 eV of the gap. At 900 K it is still rising at one of those limits. At 900 K its coefficient is under 100 μV/K in size, so the carriers' own conduction of heat would leave a poor thermoelectric.", "The remaining notes are on the crystal's structure and ground state.", "Learned potentials relaxed some other structures of this formula and put them higher, and DFT didn't calculate them, so one may still be lower."]}, "run_times": {"this_property": ["r²SCAN single point, 2 runs (3 atoms): 2 s (5×5×5 k-mesh) and 3 s (432 k-points) on 4 vCPUs (AMD EPYC).", "r²SCAN single point with band energies, 2 runs (3 atoms, 5×5×5 k-mesh): 3 s (bands at 29 k-points) and 3 s (bands at 2 k-points) on 4 vCPUs (AMD EPYC).", "r²SCAN+SOC single point with band energies, 3 runs (3 atoms, 5×5×5 k-mesh): from 5 s (bands at 8 k-points) to 8 s (bands at 60 k-points) on 4 vCPUs, summing to 19 s.", "BoltzTraP2, band interpolation and Boltzmann transport (3 atoms, 4 bands, 62 irreducible k-points): 5 s on 4 vCPUs (AMD EPYC).", "BoltzTraP2, band interpolation and search for valleys (3 atoms, 4 bands, 62 irreducible k-points): 3 s on 4 vCPUs (AMD EPYC).", "Together these used 2.5 vCPU-minutes."]}}